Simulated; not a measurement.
{"formula": "Ba4ZnAl3", "space_group": "Pmm2", "property": "orbital make-up of the electronic states", "method": {"name": "r²SCAN, with Löwdin's projections of the states", "program": "our DFT code", "known_error": "In our tests on 61 crystals, our DFT code and VASP agreed within 0.05 eV on a centre and 1 point on a share nine times in ten, but another choice of orbitals often changes a share by 10 to 60% of itself, and typically moves a centre by 0.1 eV, or by 0.3 for an early metal's d and 0.7 for a metal's p."}, "notes": ["Our DFT code projects the states on free atoms' orbitals, made orthogonal by Löwdin's method, and our own script averages over energy, so counts and shares are approximate.", "A shell's centre is the mean energy of the middle 80% of its filled states, over all its element's atoms, and its marks are the means around their 10% and 90% points. Its count includes its share of the bonds, so a formally empty shell has one too.", "In our tests against measurement (in arXiv:1505.05245 and arXiv:2007.11150), r²SCAN put the d states of Zn and Cd 1.6 to 3.2 eV too high.", "Energies are from the Fermi level, and states are counted down to −17 eV. A shell may have gaps between its marks, so its centre is a mean and needn't be a level. Weight in a distant band can pull a mark far out, and the centre too.", "Densities of states are of both spins, and are converged to about 5%, except beside narrow peaks and in dips. Those at the Fermi level are averaged over about 0.1 eV, so beside a steep edge they take in its tail.", "The rest of the states lies in shells that aren't named, such as most elements' outer s, or in no orbital, as between the atoms. Most metals' empty p shells aren't projected on, so their neighbours' counts and shares take in part of that weight.", "The empty d shell of Ba is projected on for the shares, and not for the counts.", "The d shell of Ba is wide enough to take in part of the neighbours' states, so its weight at the Fermi level can be too high.", "These states are calculated without spin–orbit coupling, which would split Ba 5p."], "caution": "The crystal's structure or ground state is in some doubt; see the notes after the results.", "structure": {"cell": {"a": 4.713, "b": 5.463, "c": 11.468}, "sites": [["Ba", "1a", 0, 0, 0], ["Ba", "1b", 0, 0.5, 0.4882], ["Ba", "1c", 0.5, 0, 0.6989], ["Ba", "1d", 0.5, 0.5, 0.1984], ["Zn", "1a", 0, 0, 0.3055], ["Al", "1b", 0, 0.5, 0.7982], ["Al", "1c", 0.5, 0, 0.3842], ["Al", "1d", 0.5, 0.5, 0.8956]], "relaxed_in": "r²SCAN", "starting_structure": "a calculated one from the Alexandria database"}, "values": {"filled_shells": {"Ba 5p": {"electrons_per_atom": 6.0, "centre_eV": -14.27, "lower_mark_eV": -14.5, "upper_mark_eV": -14.1}, "Zn 3d": {"electrons_per_atom": 10.0, "centre_eV": -7.34, "lower_mark_eV": -7.5, "upper_mark_eV": -7.3}, "Al 3p": {"electrons_per_atom": 3.1, "centre_eV": -1.52, "lower_mark_eV": -5.2, "upper_mark_eV": -0.3}}, "states_at_the_fermi_level_per_eV_per_atom": 0.77, "mean_states_per_eV_per_atom_in_ranges_from_the_fermi_level": {"−1.5 to 0 eV": 0.75, "−0.3 to 0 eV": 0.76, "0 to 0.3 eV": 0.9, "0 to 1.5 eV": 0.91}, "shares_at_the_fermi_level_percent": {"Ba 5d": 55, "Al 3p": 31, "the rest": 14}, "states_at_the_fermi_level_per_eV_per_atom_of_its_element": {"Ba 5d": 0.84, "Zn 3d": 0.01, "Al 3p": 0.65}}, "ground_state": {"method": "r²SCAN", "program": "our DFT code", "energy_above_hull_meV_per_atom": 53, "magnetic_order": "ferromagnetic"}, "notes_on_the_results": {"notes": ["Within 1.5 eV of the Fermi level the density of states, per eV and atom and averaged over about 0.1 eV, is highest (1.19) at +1.15 eV. Within 1.5 eV of the Fermi level it is lowest (0.49) at −0.50 eV.", "The remaining notes are on the crystal's structure and ground state.", "DFT often gives a metal weak moments that the real one lacks, so this one's may not be real."]}, "run_times": {"this_property": ["Our DFT code, r²SCAN single point with density of states, 4 runs (8 atoms, 1,008-point k-mesh for the density of states, spin-polarised): from 1.9 min (168 k-points) to 4.4 min (600 k-points) on 16 vCPUs (Intel Xeon), summing to 13 min.", "Of these, the runs added for the analysis of the shells (methods run: r²SCAN) used 1.7 vCPU-hours.", "Of these, the runs added for the analysis of the Fermi level (methods run: r²SCAN) used 1.8 vCPU-hours.", "A calculation may also rest on runs that weren't added for it."]}}